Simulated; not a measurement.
{"step": "Si–H → H in one of that atom's back bonds", "site": "a dangling bond on Si, backed by two Si and one Ge", "place": "0.4 Å into the Si₀.₇₅Ge₀.₂₅ from interface 1, the upper (001) face of Si₀.₇₅Ge₀.₂₅ under SiO₂", "stack": "HfO₂/SiO₂ on Si₀.₇₅Ge₀.₂₅(001)", "series": ["H that leaves one passivated site, to end in a back bond (at H104, a dangling bond on Si, backed by two Si and one Ge) in a stack of HfO₂/SiO₂ on Si₀.₇₅Ge₀.₂₅(001), by the charge", "the step X–H → H in one of that atom's back bonds (X is the site's own atom), at the dangling bonds in a stack of HfO₂/SiO₂ on Si₀.₇₅Ge₀.₂₅(001)"], "model": "The clean cell has 289 atoms and is 10.9 × 10.9 Å in the plane. It repeats 16 Å of Si₀.₇₅Ge₀.₂₅, 6 Å of amorphous SiO₂, 10 Å of amorphous HfO₂ and 6 Å of amorphous SiO₂, with no vacuum. The cell is a periodic stack of 16 Å of Si₀.₇₅Ge₀.₂₅(001), at Si's r²SCAN lattice in the plane, and 10 Å of amorphous HfO₂, of about 9.5 g/cm³, with 6 Å of amorphous SiO₂ between them on each side. The alloy is ordered, and its outermost plane on each face is all Si. The channel's two faces have 24 Si–O and 4 Si–H bonds, and 2 Si–Si between their own atoms. The film has just enough oxygen to close every shell. The learned potentials NEP89 and PET-MAD melted the film and cooled it over about 160 ps, with restraints that kept the faces' chosen bonds, the layers and a small dipole, and kept it from crystallising. It was chosen from several such quenches for a clean gap and a weak field in the channel, in r²SCAN, as HfO₂/SiO₂ on Si(001), whose elements were then changed. r²SCAN made and undid 12 defects in it, to let it settle, and relaxed its atoms and its period. A real interface has many local structures, and this is only one model.", "method": "Plane-wave PAW DFT in our DFT code, with waves that fade out about a cutoff of 510 eV and end at 561, the one k-point (¼, ¼, ¼) and 0.01 eV of Gaussian smearing. A model of springs sketched routes for this step, with its possible partners and the sides from which they meet. PET-MAD and another learned potential followed those, and proposed 4 routes. The meta-GGA r²SCAN took a single point at each one's top, and relaxed the ends of each, with all atoms free in a fixed lattice. It ran a climbing-image nudged elastic band of five inner images on 1 of them. The screened hybrid HSE06 then relaxed that route's ends and band again. The values in the double range-separated hybrid HISS are single points on HSE06's structures. The values in the GGA RPBE are single points on r²SCAN's structures. The periodic images of each stage's fitted dipole are removed by this study's own model of layered dielectrics. Every functional's start, top and end were solved with a search for lower electronic states. This is one step at one site of one model, and another mechanism can be lower. The energies have no vibrations, tunnelling or temperature.", "known_errors": "Against 10 measured activation energies of H₂'s reaction with dangling bonds and of the H's loss, with zero-point terms, HSE06 was 0.35 eV off on average (16% of their size). That missed our marks, but beat predicting no change between like cases. The others' mean misses were: HISS 0.36 eV (17%), r²SCAN 0.39 eV (18%). At the Si and Ge of a channel, its barriers counted from H₂ in the gas were on average 0.33 eV too low (21%), and its energies to free an H atom 0.48 eV too high (18%). Some of the measured barriers count from H₂ dissolved in the oxide, which could move that first error by 0.1 eV (6%) either way. Those are all in Si, SiGe, SiC or SiO₂, and no other material's, passivant's or step's energy was checked. In 162 cases drawn at random, a wider search from another seed found a top over 0.1 eV lower in r²SCAN for 11, by up to 1.05 eV (65% of its barrier). In 124 cases, VASP's r²SCAN barrier on the same structures differed by 0.01 eV on average (0.9%).", "conventions": "The reaction energy is the end's less the start's. Each is this route's own local minimum, with the reactants or the products side by side, and their lowest form can lie well under it. Atoms keep their numbers in the clean stack, but for added ones and the site's own H, which follow those, and z runs across the layers. Each near atom is given in one periodic image, so a bond may cross the cell's edge. An IAO charge is an atom's charge in our DFT code's intrinsic atomic orbitals.", "bonds_in_HSE06": {"broken": ["Si92–Si93"], "formed": ["Si92–H290"]}, "barrier_eV": {"HSE06": 1.7, "HISS": 1.86, "r²SCAN": 1.61, "RPBE": 1.54}, "reverse_barrier_eV": {"HSE06": 0.29, "HISS": 0.34, "r²SCAN": 0.27, "RPBE": 0.29}, "reaction_energy_eV": {"HSE06": 1.41, "HISS": 1.52, "r²SCAN": 1.35, "RPBE": 1.25}, "agreement_of_the_functionals": {"spread_of_the_barrier": "0.32 eV, or 19% of HSE06's barrier", "all_give_the_reaction_energy_one_sign": true}, "paths": {"HSE06": {"distance_along_it_angstrom": [0.0, 0.4, 0.85, 1.31, 1.79, 2.34, 2.8], "uncorrected_energy_eV": [0.0, 0.06, 0.39, 1.22, 1.7, 1.49, 1.41], "lengths_angstrom": {"Si92–Si93": [2.43, 2.4, 2.41, 2.67, 3.0, 3.26, 3.34], "Si92–H290": [3.25, 3.03, 2.62, 2.25, 1.94, 1.65, 1.6]}}, "r²SCAN": {"distance_along_it_angstrom": [0.0, 0.4, 0.87, 1.33, 1.76, 2.23, 2.73], "uncorrected_energy_eV": [0.0, 0.07, 0.42, 1.28, 1.62, 1.45, 1.35], "lengths_angstrom": {"Si92–Si93": [2.44, 2.41, 2.44, 2.76, 3.04, 3.24, 3.35], "Si92–H290": [3.25, 3.03, 2.6, 2.26, 1.98, 1.71, 1.62]}}}, "hydrogen's_vibrations_in_r²SCAN": {"moving_atoms_with_all_others_held": ["H290"], "harmonic_modes_per_cm": {"start": [588, 598, 2127], "top": ["534i", 603, 1908], "end": [567, 640, 1642]}, "zero_point_energy_to_add_eV": {"barrier": {"H": -0.05, "D": -0.035}, "reverse_barrier": {"H": -0.021, "D": -0.015}, "reaction_energy": {"H": -0.029, "D": -0.02}}}, "rates": {"about": "Estimates as (kT/h) exp(−barrier/kT), with any zero-point term above, and with no entropy or tunnelling. They are for atoms that already lie as at that end, so the supply of a reactant isn't in them. A barrier under 0.15 eV has none, nor has a path with no top between its ends, or an end that is held or that lies over a dip. The isotope ratio is from the harmonic partition functions of the modes above. An error of 0.1 eV is a factor of 18 at 125 °C, and of 6 at 400 °C.", "forward at 125 °C": {"log10_per_second": {"HSE06": -8.0, "HISS": -10.0, "r²SCAN": -6.8, "RPBE": -5.9}, "spread_in_decades": 4.1, "rate_over_that_with_D_for_every_moving_H": 1.7}, "forward at 400 °C": {"log10_per_second": {"HSE06": 0.8, "HISS": -0.4, "r²SCAN": 1.5, "RPBE": 2.0}, "spread_in_decades": 2.4, "rate_over_that_with_D_for_every_moving_H": 1.5}, "reverse at 125 °C": {"log10_per_second": {"HSE06": 9.5, "HISS": 8.9, "r²SCAN": 9.8, "RPBE": 9.5}, "spread_in_decades": 0.9, "rate_over_that_with_D_for_every_moving_H": 1.4}, "reverse at 400 °C": {"log10_per_second": {"HSE06": 11.1, "HISS": 10.8, "r²SCAN": 11.3, "RPBE": 11.1}, "spread_in_decades": 0.5, "rate_over_that_with_D_for_every_moving_H": 1.4}}, "electrons_in_HSE06": {"gap of Si₀.₇₅Ge₀.₂₅, eV": 0.91, "start": {"iao_charges": {"H290": -0.06, "Si93": 0.09, "Si92": 0.57}}, "top": {"iao_charges": {"H290": -0.05, "Si93": -0.02, "Si92": 0.65}, "localised orbitals over the valence edge of Si₀.₇₅Ge₀.₂₅": [{"eV": -0.57, "spin": "both", "filling": 1.0, "largest_shares": {"Si93": 0.16, "Si92": 0.06, "H290": 0.05, "Ge79": 0.04}}]}, "end": {"iao_charges": {"H290": -0.15, "Si93": 0.03, "Si92": 0.77}, "localised orbitals over the valence edge of Si₀.₇₅Ge₀.₂₅": [{"eV": -0.67, "spin": "both", "filling": 1.0, "largest_shares": {"Si93": 0.22, "Ge87": 0.06, "Si82": 0.05}}]}}, "ends_in_HSE06": {"start": [{"atom": "H290", "bonds_angstrom": {"Si93": 1.491}}, {"atom": "Si93", "bonds_angstrom": {"H290": 1.491, "Si82": 2.362, "Ge87": 2.412, "Si92": 2.435}, "bond_angles_degrees": [105.4, 108.1, 109.1, 110.3, 111.1, 112.6]}, {"atom": "Si92", "bonds_angstrom": {"O103": 1.669, "Si83": 2.336, "Si84": 2.4, "Si93": 2.435}, "bond_angles_degrees": [103.4, 104.5, 105.0, 106.4, 111.9, 124.3]}], "end": [{"atom": "H290", "bonds_angstrom": {"Si92": 1.604, "Si93": 1.746}, "bond_angles_degrees": [173.1]}, {"atom": "Si93", "bonds_angstrom": {"H290": 1.746, "Si82": 2.408, "Ge87": 2.451}, "bond_angles_degrees": [90.9, 91.3, 100.6]}, {"atom": "Si92", "bonds_angstrom": {"H290": 1.604, "O103": 1.645, "Si83": 2.314, "Si84": 2.383}, "bond_angles_degrees": [98.3, 100.9, 106.6, 108.9, 109.1, 129.8]}]}, "near_atoms_in_HSE06_angstrom": {"start": {"H290": [0.84, 0.99, 0.46], "Si93": [0.6, 0.56, -0.95], "Si92": [-1.19, -1.08, -0.99], "O103": [-1.97, -1.19, 0.48], "Si82": [-0.17, 2.37, -2.26], "Ge87": [2.58, -0.33, -1.99], "Si275": [-3.17, -0.48, 1.33], "O214": [-2.49, 0.42, 2.49], "Si84": [-0.21, -2.94, -2.15], "Si83": [-2.81, -0.26, -2.47], "O98": [-2.89, 2.41, -0.61], "O99": [2.61, -3.1, -0.45], "Si90": [-1.82, 3.54, -1.11], "Ge79": [1.23, -1.66, -3.59], "O100": [-4.15, 0.4, 0.36], "O120": [-1.79, 2.95, 2.41], "Si89": [-3.91, 1.21, -1.05], "Ge74": [-1.5, 1.15, -3.83], "O201": [2.21, 0.23, 3.8], "Si95": [1.39, -4.09, -0.89], "O289": [3.02, 2.53, 2.78], "O105": [3.71, 3.24, 0.32], "H102": [-3.67, -4.04, 0.0], "Si75": [-4.25, -1.67, -3.66]}, "top, those over 0.1 Å from the start": {"H290": [0.0, 0.0, 0.0], "Si93": [0.96, 0.93, -0.78]}, "end, those over 0.1 Å from the start": {"H290": [-0.19, -0.26, -0.76], "Si93": [1.0, 0.99, -0.56], "Si92": [-1.41, -1.28, -1.01], "O103": [-2.1, -1.31, 0.48], "Si82": [-0.08, 2.37, -2.21]}}, "other_routes_in_r²SCAN": ["Its end relaxed to the start's bonds, or most of the way.", "Its end relaxed to the start's bonds, or most of the way."], "run_times": ["r²SCAN relaxation in our DFT code (289 atoms): 197 s on 16 vCPUs (AMD EPYC).", "r²SCAN single point with a search for lower states in our DFT code (289 atoms): 242 s on 32 vCPUs (AMD EPYC).", "sketches of the reaction's routes from a model of springs: 3 s on 2 vCPUs (AMD EPYC).", "searches for saddles and their ends with a learned potential, and not DFT (289 atoms): 19 s on one shared H100.", "r²SCAN single point in our DFT code, 4 runs (289 atoms): 86 to 188 s each on 16 vCPUs (AMD EPYC, Intel Xeon).", "r²SCAN relaxation of a reaction's end in our DFT code, 8 runs (289 atoms): 117 to 491 s each on 16 vCPUs (AMD EPYC, AMD EPYC 9755, Intel Xeon).", "search of the reaction's routes with the learned potential PET-MAD (289 atoms): 639 s on 16 vCPUs (AMD EPYC).", "r²SCAN elastic band in our DFT code (289 atoms): 724 s on 32 vCPUs (Intel Xeon).", "r²SCAN single point with a search for lower states in our DFT code, 3 runs (289 atoms): 21 to 34 s each on one H100.", "HSE06 relaxation in our DFT code (289 atoms): 642 s on 32 vCPUs (AMD EPYC).", "HSE06 single point with a search for lower states in our DFT code (289 atoms): 87 s on one H200.", "HSE06 relaxation of a reaction's end in our DFT code (289 atoms): 21 s on one H100.", "HSE06 relaxation of a reaction's end in our DFT code (289 atoms): 613 s on 32 vCPUs (AMD EPYC 9755).", "HSE06 elastic band in our DFT code (289 atoms): 141 s on one H100.", "HSE06 single point with a search for lower states in our DFT code, 3 runs (289 atoms): 80 to 82 s each on one H100.", "HISS single point with a search for lower states in our DFT code, 4 runs (289 atoms): 97 to 120 s each on one H100.", "RPBE single point with a search for lower states in our DFT code, 3 runs (289 atoms): 14 to 21 s each on one H100.", "RPBE single point with a search for lower states in our DFT code (289 atoms): 91 s on 32 vCPUs (AMD EPYC).", "r²SCAN displacements of hydrogen in our DFT code, 3 runs (289 atoms): 640 to 649 s each on 16 vCPUs (Intel Xeon)."]}